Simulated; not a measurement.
{"formula": "Zr2Cr4Zn3C3", "space_group": "C2/c", "property": "Bader charges", "method": {"name": "r²SCAN, with Bader's analysis of the density", "program": "our DFT code", "known_error": "In our tests on over 100 crystals, our DFT code's and VASP's mean charges of an element differed by 0.01 e in the median, and by about 0.3 e at most, in perchlorates, where our DFT code's match a calculation with all the electrons."}, "notes": ["A Bader charge is not an oxidation state: in a salt it's usually smaller, and in an alloy it also counts how the atoms share the space.", "Our own script averages the atoms' charges, and gives any maximum of the density on a bond between two like atoms of a non-metal or metalloid to those atoms.", "Electrons between the atoms, as in an electride, count as an atom's unless the density has a maximum there.", "The remaining notes are on the crystal's structure and ground state.", "r²SCAN puts the magnetic metals Cr, Fe and Co too low in energy beside many of their compounds, so one that has been made can seem unstable, most of all where that element is among its competing phases.", "r²SCAN can give a metal moments that are too large, or that the real one lacks, and can choose the wrong order."], "structure": {"cell": {"a": 9.014, "b": 5.197, "c": 13.285, "beta": 103.27}, "sites": [["Zr", "8f", 0.0421, 0.08, 0.8878], ["Cr", "8f", 0.1089, 0.4082, 0.0754], ["Cr", "8f", 0.2287, 0.4206, 0.4245], ["Zn", "4e", 0, 0.4308, 0.25], ["Zn", "8f", 0.2439, 0.1591, 0.2516], ["C", "4c", 0.25, 0.25, 0], ["C", "8f", 0.0856, 0.2575, 0.5001]], "relaxed_in": "r²SCAN", "starting_structure": "a calculated one from the Open Quantum Materials Database"}, "values": {"mean_charges_e": {"Zr": 1.71, "Cr": 0.88, "Zn": -0.6, "C": -1.72}, "mean_basin_volumes_Å3": {"Zr": 13.6, "Cr": 10.3, "Zn": 16.9, "C": 10.8}}, "ground_state": {"method": "r²SCAN", "program": "our DFT code", "energy_above_hull_meV_per_atom": 34, "magnetic_order": "antiferromagnetic"}, "run_times": {"this_property": ["Our DFT code, r²SCAN single point with Bader charges (24 atoms, 300 k-points, spin-polarised): 4.1 min on 16 vCPUs (AMD EPYC)."]}}